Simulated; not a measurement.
{"formula": "La3Rh4Ga4", "space_group": "C2/m", "property": "electric field gradients and quadrupole couplings", "method": {"name": "r²SCAN", "program": "dft", "known_error": "In our tests on 74 crystals, 83 quadrupole couplings of various elements lay typically 10% from the measured ones, and within 25% four times in five, though small ones can be far off."}, "notes": ["The gradients are for atoms at rest. Vzz is the tensor's principal value of largest size. A coupling is the size of eQVzz/h, for the isotope's tabulated quadrupole moment Q (Stone, IAEA, INDC(NDS)-0833, 2021). A site's number counts its element's sites in the structure's order."], "caution": "Some of these results are doubtful; see the notes after them.", "structure": {"cell": {"a": 25.118, "b": 4.226, "c": 4.357, "beta": 95.04}, "sites": [["La", "2a", 0, 0, 0], ["La", "4i", 0.1452, 0, 0.6852], ["Rh", "4i", 0.3017, 0, 0.767], ["Rh", "4i", 0.4493, 0, 0.3675], ["Ga", "4i", 0.2505, 0, 0.2417], ["Ga", "4i", 0.401, 0, 0.8441]], "relaxed_in": "r²SCAN", "starting_structure": "a calculated one from the Alexandria database"}, "values": {"sites": {"La1": {"Vzz_1e21_V_per_m2": -4.59, "asymmetry": 0.91, "isotope": "139La", "quadrupole_coupling_size_MHz": 22.8, "highest_NQR_line_MHz": 4.46}, "La2": {"Vzz_1e21_V_per_m2": -6.63, "asymmetry": 0.38, "isotope": "139La", "quadrupole_coupling_size_MHz": 33.0, "highest_NQR_line_MHz": 6.97}, "Rh1": {"Vzz_1e21_V_per_m2": -2.97, "asymmetry": 0.66}, "Rh2": {"Vzz_1e21_V_per_m2": -9.81, "asymmetry": 0.56}, "Ga1": {"Vzz_1e21_V_per_m2": 1.34, "asymmetry": 0.95, "Vzz_axis": "at 89° to its shortest bond (to Rh)", "isotope": "69Ga", "quadrupole_coupling_size_MHz": 5.54, "highest_NQR_line_MHz": 3.16}, "Ga2": {"Vzz_1e21_V_per_m2": 10.8, "asymmetry": 0.45, "Vzz_axis": "along b", "isotope": "69Ga", "quadrupole_coupling_size_MHz": 44.6, "highest_NQR_line_MHz": 23.0}}}, "ground_state": {"method": "r²SCAN", "program": "dft", "energy_above_hull_meV_per_atom": 87, "magnetic_order": "none"}, "notes_on_the_results": {"notes": ["By Löwdin's projections, Ga1's p orbital along the axis of Vzz holds 0.67 electrons, and the two across it 0.70 each on average; Ga2's p orbital along the axis of Vzz holds 0.65 electrons, and the two across it 0.78 each on average. These counts move charge from anions to cations, so they compare only between sites with like neighbours, and to about 0.03 electron. In our tests an imbalance of under 0.2 electron followed the gradient poorly.", "At La1, La2, Rh1 and Rh2, a coarser mesh of k-points may change the gradient by up to a quarter, or by 0.04 × 10²¹ V/m² where it is small.", "Where the asymmetry is near 1, Vzz's sign and axis say little.", "The remaining notes are on the crystal's structure and ground state.", "The crystal's relaxation began in space group P-1 with 11 atoms in the primitive cell, and ended within 0.03 Å of the higher symmetry of space group C2/m."]}, "run_times": {"this_property": ["r²SCAN single point with electric field gradients, 2 runs (11 atoms): 13 s (432 k-points) and 39 s (880 k-points) on 16 vCPUs (AMD EPYC).", "r²SCAN single point (11 atoms, 432 k-points): 26 s on 16 vCPUs (AMD EPYC).", "Together these used 21 vCPU-minutes."]}}